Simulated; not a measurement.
{"material": "amorphous C₄₈Si₃₉N₁₃ at 2.506 g/cm³", "family": "covalent amorphous films", "design": {"base": "C", "second": "Si", "second_percent": 39, "third": "N", "third_percent": 13, "fourth": null, "fourth_percent": 0, "packing": 90}, "nominal_atomic_percent": {"C": 48.0, "N": 13.0, "Si": 39.0}, "method": "Learned potentials (NEPs) cooled 6 melts of about 100 atoms (starting temperature 3800 to 4200 K) at 8.4 to 9.3 K/ps, at the design's density. Of several coolings of each, the amorphous one of lowest energy was annealed by the learned potential PET-MAD. The amorphous ones were 6 from NEP89. r²SCAN+rVV10 then relaxed each glass's atoms at 0 K. Springs hindered gas molecules from forming while it was hot, and where there is Si they also hinder any O from bonding to C or H. The density is an input. So fast a quench leaves far more dangling bonds than a real film has, and the composition may really crystallise or unmix. VASP then calculated the cells in r²SCAN+rVV10 at one k-point, without spin. A learned potential proposes how the ions follow a strain or a field, and directions in which it slides are pinned. That can leave one cell's modulus a fifth too high. The moduli are Voigt's averages, an upper bound. Neighbours are counted within 0.4 Å of the sum of their covalent radii but not across four-membered rings, and their means are over the atoms other than hydrogen. The mean bond length averages each kind of bond's median, and leaves out bonds to hydrogen. The formation energy is from the elements' crystals and molecules, with no correction. The electrons' responses are plain r²SCAN's. The spectrum is of independent electrons on a finer mesh, with the empty bands raised by HSE06's shift. The index is at 633 nm, from ε∞ in a finite field, with that spectrum's dispersion.", "check_against_measurements": {"summary": "Against measurements on deposited films, at their measured densities, this method's mean error, and its root-mean-square error in a change, were: Young's modulus 15% high and 31% (9 cases, and 4 with no value); index 31% high and 76% (10 cases, and 7 with no value); dielectric constant κ 4% low and 23% (13 cases, and 1 with no value). Over amorphous materials of all sorts, they were 1% high and 2% for 50 bond lengths, and 1% high and 13% for 53 coordination numbers. The index did no better than predicting no change. No formation energy or thermal conductivity was compared.", "properties": {"Young's modulus": {"bar": "missed, with an error in a change of 31%, against a bar of 22% and 143% for predicting no change", "least_change_taken_as_resolved": "37%"}, "dielectric constant κ": {"bar": "missed, with an error in a change of 23%, against a bar of 15% and 40% for predicting no change", "least_change_taken_as_resolved": "27%"}, "mean bond length": {"bar": "missed, with an error in a change of 2.7% among films, against a bar of 2% and 22% for predicting no change", "least_change_taken_as_resolved": "4%"}, "mean coordination number": {"bar": "missed, with an error in a change of 13% (15% among films), against a bar of 10% and 69% for predicting no change", "least_change_taken_as_resolved": "17%"}}, "failed": {"refractive index": "an error in a change of 76%, against a bar of 3.5% and 18% for predicting no change"}}, "density_g_per_cm3": {"mean": 2.506, "standard_error": 0.0, "cells": 6}, "youngs_modulus_gpa": {"mean": 203.699, "standard_error": 2.846, "cells": 6}, "mean_coordination": {"mean": 3.51, "standard_error": 0.006, "cells": 6}, "mean_bond_length_angstrom": {"mean": 1.811, "standard_error": 0.002, "cells": 6}, "formation_energy_ev_per_atom": {"mean": 0.173, "standard_error": 0.014, "cells": 6}, "pressure_gpa": {"mean": -5.259, "standard_error": 1.052, "cells": 6}, "neighbours": {"C": {"C": {"number": 1.125, "median_distance_angstrom": 1.409}, "Si": {"number": 2.125, "median_distance_angstrom": 1.898}}, "N": {"C": {"number": 0.064, "median_distance_angstrom": 1.407}, "Si": {"number": 2.962, "median_distance_angstrom": 1.766}}, "Si": {"C": {"number": 2.615, "median_distance_angstrom": 1.898}, "N": {"number": 0.987, "median_distance_angstrom": 1.766}, "Si": {"number": 0.368, "median_distance_angstrom": 2.379}}}, "notes_on_the_results": {"remarks": ["Cell 1 gave no response to a field. Its gap in r²SCAN is under 0.25 eV, which is too narrow for a finite field.", "Cell 2 gave no response to a field. Its gap in r²SCAN is under 0.25 eV, which is too narrow for a finite field.", "Cell 3 gave no response to a field. Its gap in r²SCAN is under 0.25 eV, which is too narrow for a finite field.", "Cell 4 gave no response to a field. Its gap in r²SCAN is under 0.25 eV, which is too narrow for a finite field.", "HSE06's highest filled and lowest empty levels at Γ, which may be a defect's, lie 0.36, 0.36, 0.38, 0.29 eV apart in the cells. It puts the six levels on each side of the gap 0.49 eV further apart, on average, than r²SCAN does."]}, "run_times": ["melt and quenches on learned NEPs in LAMMPS, and an anneal on PET-MAD-S 1.6, 6 runs (97 to 103 atoms): 4,354 to 4,769 s each on 4 vCPUs (AMD EPYC).", "r²SCAN+rVV10 relaxation in VASP, 6 runs (97 to 103 atoms): 324 to 557 s each on 16 vCPUs (AMD EPYC).", "a step, with no result, 4 runs: 40 to 82 s each on 16 vCPUs (AMD EPYC, Intel Xeon).", "r²SCAN+rVV10 elastic constants in VASP, 6 runs (97 to 103 atoms): 621 to 1,167 s each on 16 vCPUs (AMD EPYC).", "HSE06 levels in VASP, 4 runs (97 to 103 atoms): 71 to 502 s each on 16 vCPUs (AMD EPYC).", "r²SCAN optical spectrum in VASP, 4 runs (97 to 103 atoms): 554 to 605 s each on 16 vCPUs (AMD EPYC)."]}